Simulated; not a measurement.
{"formula": "ScNiRuSn", "space_group": "F-43m", "property": "Mössbauer parameters", "of": {"nucleus": "119Sn"}, "method": {"name": "r²SCAN", "program": "dft", "known_error": "In our tests its isomer shifts missed 27 measured ones by 0.12 mm/s on average, and its splittings were typically a quarter off, and too large for tin(II)."}, "notes": ["The parameters are for atoms at rest. Velocities are for the γ ray of 23.87 keV.", "The hyperfine field rests on the calculated magnetic order, leaves out its orbital and dipolar parts, and isn't given as a value. At Sb in Pd₂MnSb it was 15% too large (Phys. Rev. C 13, OSTI 7362589).", "The isomer shift is against CaSnO₃ or SnO₂, from the density at the nucleus by a straight line that is fitted to the measured shifts of 27 sites. How well it ranks similar crystals hasn't been tested.", "The values leave out spin–orbit coupling.", "The remaining notes are on the crystal's structure and ground state.", "r²SCAN can give a metal moments that are too large, or that the real one lacks, and can choose the wrong order."], "values": {"sites": {"Sn": {"isomer_shift_mm_per_s": 1.27, "quadrupole_splitting_mm_per_s": 0, "contact_hyperfine_field_T": null}}}, "structure": {"cell": {"a": 6.323}, "sites": [["Sc", "4a", 0, 0, 0], ["Ni", "4c", 0.25, 0.25, 0.25], ["Ru", "4d", 0.75, 0.75, 0.75], ["Sn", "4b", 0.5, 0.5, 0.5]], "relaxed_in": "r²SCAN", "starting_structure": "a calculated one from the Open Quantum Materials Database"}, "ground_state": {"method": "r²SCAN", "program": "dft", "energy_above_hull_meV_per_atom": 47, "magnetic_order": "ferromagnetic"}, "notes_on_the_results": {"notes": ["At Sn the calculation gives a contact hyperfine field of +15.7 T, counted as positive along the crystal's net spin moment.", "By Löwdin's projections, Sn's valence shell holds 1.31 s and 3.11 p electrons. These counts move charge from anions to cations, so they compare only between sites with like neighbours, and to about 0.03 electron. In a few test crystals an s electron was worth about +3.6 mm/s of shift, and a p electron −0.4."]}, "run_times": {"this_property": ["r²SCAN single point with electric field gradients (4 atoms, 25×25×25 k-mesh, spin-polarised): 72 s on 16 vCPUs (AMD EPYC).", "r²SCAN single point with electric field gradients (4 atoms, 18×18×18 k-mesh, spin-polarised): 94 s on 4 vCPUs (AMD EPYC).", "r²SCAN single point (4 atoms, 15×15×15 k-mesh, spin-polarised): 66 s on 4 vCPUs (AMD EPYC).", "Together these used 30 vCPU-minutes."]}}